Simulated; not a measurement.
{"formula": "BaAg2SiSe2S2", "space_group": "C2", "property": "Seebeck coefficient against doping and temperature", "of": {"carriers": "holes"}, "method": {"name": "Boltzmann equation at a constant relaxation time, on HSE06's bands with spin–orbit coupling, as our own script fitted them to its levels and r²SCAN's", "program": "The DFT code and BoltzTraP2 26.3.1", "known_error": "In our only tests with gaps over 1 eV in r²SCAN, on three oxides and TiCoSb, whose gaps reach 2.2 eV, it fell short of all 14 measured coefficients, typically by a third."}, "notes": ["BoltzTraP2 interpolated the bands from 234 k-points that symmetry leaves distinct, and misses further points near the edges by about 1 meV.", "Each mass is that of one parabolic band with as many holes and the same conductivity or Seebeck coefficient.", "The values without an axis are for grains of all orientations side by side. In so low a symmetry the axes are the conductivity's principal ones, which are found anew at each doping and temperature.", "While one sign of carrier conducts, the coefficient depends on how the relaxation time changes with energy, and not on its length. The second set of values has scattering in proportion to the density of states, which in doped crystals missed measurements by more, nearly always falling short, and sometimes had the wrong sign.", "The highest power factor is sought among the dopings of 10¹⁷ to 10²¹ per cm³ that give the coefficient the carriers' own sign, and leave the Fermi level within 0.5 eV of the gap.", "Doping only moves the Fermi level in the static crystal's bands, which is crude at 10²¹ per cm³. Phonon drag and polarons are left out, and whether the crystal can be so doped or so heated isn't calculated.", "The remaining notes are on the crystal's structure and ground state.", "r²SCAN+rVV10 puts Cu's and Ag's filled d levels too high, so such a compound's gap is typically 0.6 to 1.1 eV too narrow, and can close."], "caution": "Some of these results are doubtful; see the notes after them.", "structure": {"cell": {"a": 9.661, "b": 8.041, "c": 6.851, "beta": 133.25}, "sites": [["Ag", "2a", 0, 0, 0], ["Ag", "2a", 0, 0.3857, 0], ["Ba", "2b", 0, 0.6792, 0.5], ["Si", "2b", 0, 0.1685, 0.5], ["Se", "4c", 0.1927, 0.3303, 0.8757], ["S", "4c", 0.18, 0.0226, 0.4933]], "relaxed_in": "r²SCAN+rVV10", "starting_structure": "a calculated one from the Open Quantum Materials Database"}, "values": {"net_doping_per_cm3": [1e+18, 1e+19, 1e+20, 1e+21], "seebeck_coefficient_microvolt_per_K": {"300 K": [379, 191, 58, null], "600 K": [470, 276, 109, null], "900 K": [526, 330, 151, null]}, "seebeck_coefficient_with_scattering_by_density_of_states_microvolt_per_K": {"300 K": [328, 148, 33, null], "600 K": [418, 225, 68, null], "900 K": [469, 274, 99, null]}, "seebeck_coefficient_by_axis_microvolt_per_K": {"best conducting": {"300 K": [379, 191, 59, null], "600 K": [471, 277, 110, null], "900 K": [527, 331, 153, null]}, "second": {"300 K": [379, 191, 58, null], "600 K": [470, 276, 109, null], "900 K": [525, 328, 149, null]}, "third": {"300 K": [378, 190, 58, null], "600 K": [469, 275, 108, null], "900 K": [525, 329, 151, null]}}, "conductivity_over_relaxation_time_1e18_per_ohm_m_s": {"300 K": [0.069, 0.68, 6.2, null], "600 K": [0.065, 0.65, 6.0, null], "900 K": [0.062, 0.61, 5.8, null]}, "conductivity_over_relaxation_time_by_axis_1e18_per_ohm_m_s": {"best conducting": {"300 K": [0.089, 0.88, 8.1, null], "600 K": [0.085, 0.84, 7.9, null], "900 K": [0.081, 0.8, 7.6, null]}, "second": {"300 K": [0.069, 0.68, 6.2, null], "600 K": [0.066, 0.65, 6.0, null], "900 K": [0.062, 0.61, 5.8, null]}, "third": {"300 K": [0.048, 0.47, 4.3, null], "600 K": [0.045, 0.45, 4.1, null], "900 K": [0.043, 0.42, 3.9, null]}}, "undoped_seebeck_coefficient_microvolt_per_K": {"900 K": -200}, "undoped_seebeck_coefficient_with_scattering_by_density_of_states_microvolt_per_K": {"900 K": -438}, "undoped_seebeck_coefficient_by_axis_microvolt_per_K": {"best conducting": {"900 K": -233}, "second": {"900 K": -166}, "third": {"900 K": -185}}, "undoped_conductivity_over_relaxation_time_1e18_per_ohm_m_s": {"900 K": 0.00015}, "undoped_conductivity_over_relaxation_time_by_axis_1e18_per_ohm_m_s": {"best conducting": {"900 K": 0.0002}, "second": {"900 K": 0.00015}, "third": {"900 K": 0.0001}}, "undoped_carriers_of_each_sign_per_cm3": {"900 K": 990000000000000.0}, "fermi_level_below_the_valence_band_top_eV": {"300 K": [-0.05, 0.02, 0.18, null], "600 K": [-0.15, -0.03, 0.16, null], "900 K": [-0.28, -0.1, 0.14, null]}, "conductivity_mass_in_electron_masses": {"300 K": [0.41, 0.42, 0.45, null], "600 K": [0.43, 0.44, 0.47, null], "900 K": [0.46, 0.46, 0.49, null]}, "seebeck_mass_in_electron_masses": {"300 K": [0.41, 0.41, 0.43, null], "600 K": [0.42, 0.42, 0.43, null], "900 K": [0.43, 0.43, 0.44, null]}, "highest_power_factor_over_relaxation_time_1e10_W_per_m_K2_s": {"300 K": 2.7, "600 K": 7.4, "900 K": 13}, "doping_at_that_power_factor_per_cm3": {"300 K": 2e+19, "600 K": 7e+19, "900 K": 1e+20}, "seebeck_coefficient_at_that_power_factor_microvolt_per_K": {"300 K": 137, "600 K": 135, "900 K": 134}, "gap_of_these_bands_eV": 1.59}, "ground_state": {"method": "r²SCAN+rVV10", "program": "dft", "energy_above_hull_meV_per_atom": 12, "magnetic_order": "none"}, "notes_on_the_results": {"notes": ["The bands are r²SCAN's, corrected by a fit to HSE06's own levels at 41 k-points. Near the edges the fit misses a point that is left out of it by about 1 meV, on average.", "The bands have a gap of 1.59 eV, against a gap of 1.07 eV in r²SCAN with spin–orbit coupling.", "Within 0.3 eV of their top, the valence bands have maxima at the zone-boundary point k = (0, 1, 0) (one valley). Here k is in the reciprocal axes of the conventional cell. Valleys with a barrier of under 15 meV between them count as one.", "The undoped values hang on the gap, and the coefficient above all on the assumption that electrons and holes have the same relaxation time. At 900 K they hold only for a perfect crystal, since a real one's defects can outnumber so few carriers. At 900 K the coefficient can be tens of μV/K off, since the sums count no state over 18 kT from the Fermi level. At 300 and 600 K the gap is too wide for the sums to give them.", "A null Seebeck coefficient at one doping is where the Fermi level would lie over 0.5 eV beyond the gap, which wasn't calculated."]}, "run_times": {"this_property": ["r²SCAN single point, 2 runs (8 atoms): 12 s (60 k-points) and 20 s (192 k-points) on 4 vCPUs (AMD EPYC).", "r²SCAN single point with band energies, 2 runs (8 atoms, 60 k-points): 31 s (bands at 116 k-points) and 43 s (bands at 20 k-points) on 4 vCPUs.", "r²SCAN+SOC single point with band energies, 6 runs (8 atoms, 60 k-points): from 16 s (bands at 19 k-points) to 60 s (bands at 105 k-points) on 16 vCPUs (Intel Xeon), summing to 3.0 min.", "Gaussian-process model of a hybrid's correction to the bands, 3 runs: 1 s each on 4 vCPUs (AMD EPYC), summing to 3 s.", "HSE06+SOC single point with band energies, 2 runs (8 atoms, 3×3×3 k-mesh, light settings): 2.9 min (bands at 13 k-points) and 3.3 min (bands at 18 k-points) on 16 vCPUs (Intel Xeon).", "BoltzTraP2, band interpolation and Boltzmann transport (8 atoms, 6 bands, 234 irreducible k-points): 12 s on 4 vCPUs (AMD EPYC).", "BoltzTraP2, band interpolation and search for valleys (8 atoms, 6 bands, 234 irreducible k-points): 10 s on 4 vCPUs (AMD EPYC).", "Together these used 2.6 vCPU-hours."]}}